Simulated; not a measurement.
{"formula": "MnWO3", "space_group": "R-3", "property": "magnetocrystalline anisotropy and orbital moments", "method": {"name": "r²SCAN with spin–orbit coupling, by second variation with a local stand-in for r²SCAN's exchange–correlation kernel in the spins' response", "program": "dft", "known_error": "On insulators with first-row d³ or high-spin d⁵ ions in our tests, it missed the measured anisotropy by up to 0.35 meV per magnetic atom."}, "notes": ["The finest k-mesh has 2,744 points, with 75 empty bands and a smearing of 0.1 eV.", "In the calculated order, spins are opposed in all of the Mn–W pairs at 3.05 Å and in none of the W–W pairs at 3.06 Å. The real crystal's pattern can be another.", "The remaining notes are on the crystal's structure and ground state.", "The gap in r²SCAN+U may be too narrow, but a U on Mo or W can also open a gap in a crystal that is really a metal.", "The magnetic orders were compared without spin–orbit coupling, which is strong on W, and can change which is lowest.", "r²SCAN+U can choose the wrong magnetic order, or give one to a crystal that really has none."], "caution": "Some of these results are doubtful; see the notes after them.", "values": {"anisotropy_constant_MJ_per_m3": null}, "structure": {"cell": {"a": 5.274, "c": 14.649}, "sites": [["Mn", "6c", 0, 0, 0.1366], ["W", "6c", 0, 0, 0.3445], ["O", "18f", 0.015, 0.3105, 0.2543]], "relaxed_in": "r²SCAN+U (U = 1.7 eV on Mn and 3 eV on W)", "starting_structure": "a calculated one from the Open Quantum Materials Database"}, "ground_state": {"method": "r²SCAN+U", "program": "dft", "energy_above_hull_meV_per_atom": 140, "magnetic_order": "ferrimagnetic"}, "notes_on_the_results": {"notes": ["None of the figures below is given as a value, since r²SCAN loses the gap that the crystal has in its ground state.", "Spin–orbit coupling is added to the collinear state by second variation. In r²SCAN the spin moments within atomic spheres are Mn 4.01, W −0.84 μB. This calculation leaves out the U, so its moments and gap differ from the ground state's. The net spin moment gives μ₀M = 0.59 T. The magnetic atoms are taken to be those of Mn and W.", "The spins come out lying in the plane at right angles to c. Along c they cost 2.25 meV per magnetic atom more, so K = −12.28 MJ/m³, to within about 1.17 from the k-points and their smearing.", "Orbital moments within atomic spheres, in second variation, with the spins along c and then along a, and positive where parallel to the atom's spin: Mn 0.008 and 0.000; W −0.258 and −0.279 μB.", "The remaining notes are on the crystal's structure and ground state.", "The lowest calculated mixture of competing phases rests on the fitted energy of W, with which that metal's compounds are usually off by 0.1 eV for each of its atoms, and seldom by over 0.3. Alloys and other metal-rich compounds of W are left out in r²SCAN+U, and one of them might lower the mixture.", "A U works against bonds between atoms of Mo or W, and favours moments in their place: in our tests with r²SCAN, it removed the pairs of MoO₂'s measured structure, and took the real La₂Mo₂O₇ from 9 to 67 meV per atom above the hull. Here such atoms have moments and lie near enough to bond, so those moments, the structure and any gap may be false, and the crystal may seem more stable than it is."]}, "run_times": {"this_property": ["r²SCAN single point with force-theorem magnetic anisotropy (10 atoms, 98 k-points, spin-polarised): 30 s on 4 vCPUs (AMD EPYC).", "r²SCAN single point with force-theorem magnetic anisotropy, 2 runs (10 atoms, 7×7×7 k-mesh, spin-polarised): 22 s and 93 s (14×14×14 k-mesh for the non-self-consistent bands) on 16 vCPUs (AMD EPYC).", "pymatgen, Ewald sums of magnetic dipoles: 2 s on 4 vCPUs (AMD EPYC).", "Together these used 33 vCPU-minutes."]}}